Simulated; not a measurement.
{"material": "HfGa₃ on In₂AsP(001)", "family": "metallic compounds on III–V and II–VI semiconductors", "design": {"semiconductor": "In2AsP", "face": "(001)", "contact": "HfGa3"}, "name": "HfGa₃ on In₂AsP(001)", "semiconductor": "In2AsP", "semiconductor_face": "(001)", "contact": "HfGa3", "contact_structure": "relaxed from COD 1522705", "contact_space_group": "I4/mmm", "spin": "none, so any magnetic order is left out", "terminating_element": null, "segregated_element": null, "method": "Periodic cells of alternating semiconductor and contact, each with two interfaces and its own orientation of the contact, which takes the strain. The learned potential PET-MAD chose each cell's endings and arrangement. Our DFT code then relaxed all but the semiconductor's middle in r²SCAN (with that build's own PAW datasets, at 480 eV). That build's own runs of the bulk crystals set its energies and levels against tables of the crystals' lattices, energies of formation and HSE06 band edges. Those tables and the comparison with measurements were made beforehand, with older builds of our DFT code. A barrier joins r²SCAN's Fermi level to the bulk's HSE06 band edges through the electrostatic potential in that middle, with spin–orbit coupling in the valence edge. It and the interface energy are means of the cell's two interfaces. The interface energy is against the bulk semiconductor and the strained contact, whose strain energy is the learned potential's, at the chemical potentials given, which are in the middle of any range that is left free, and against the pure element for any added atoms. That with no reservoir has each cell at the potentials that favour it least, of those that the two crystals allow with the difference between the two mixed elements held as given. A relaxation has settled once its forces are under 0.12 eV/Å and the next step promises under 0.03 eV, or once they are under 0.35 eV/Å and two steps have gained under 0.03 eV.", "check_against_measurements": {"summary": "This method failed its comparison with measurements on such contacts. Against 47 published barriers of cleanly laid contacts on III–V crystals, nearly all pure metals and two on an antimony-covered face, it was 0.30 eV off (root mean square), and 0.19 eV too low on average. The difference between two contacts on one crystal was 0.22 eV off, which is worse than the 0.17 eV of predicting none, though the difference between two semiconductors under one metal did beat that. These compounds, the ordered alloys and interface energies are unchecked. So these values are this method's, and aren't known to be a real contact's.", "properties": {}}, "notes": ["arsenic's chemical potential is against its layers as r²SCAN relaxed them, which lie much further apart than in grey arsenic", "every interface is clean and at 0 K; the search lets the outer 3 to 4 Å of each crystal mix, which for a reactive metal can take up most or all of the contact, as that may be only 11 Å thick", "the search is short and can miss the lowest arrangement, and the barriers have no image lowering or band bending", "the k-mesh is shifted to leave out the zone's centre, so states at a band's very edge aren't sampled; a negative barrier means that the Fermi level lies in the band, and its size is rough", "VASP supplied the band edges' small steps from the k-mesh to the true extrema, and the spin–orbit shift", "the two mixed elements' chemical potentials differ as the energies of formation of InAs and InP do, or as nearly as the contact allows", "In₂AsP is an ordered crystal, which stands for the alloy with equal parts"], "caution": "Some of these results are doubtful; see the notes after them.", "electron_barrier_eV": -0.13, "hole_barrier_eV": 0.88, "hse06_band_gap_eV": 0.75, "interface_energy_J_per_m2": null, "interface_energy_with_no_reservoir_J_per_m2": null, "values_are": "means over the cells", "cells_without_a_result": 0, "barrier_standard_error_eV": 0.19, "barrier_standard_error_is": "from the difference between a cell's two interfaces", "chemical_potentials_against_the_elements_eV": {"In": -0.37, "As": -0.39, "P": -0.37, "Hf": -0.82, "Ga": -0.28}, "cells": [{"contact_face": "(001)", "contact_strains_percent": [-1.5, -1.5], "area_angstrom2": 72.2, "formula": "As19Ga45Hf21In36P20", "electron_barrier_eV": -0.13, "hole_barrier_eV": 0.88, "interface_energy_J_per_m2": null, "rough_electron_barriers_at_the_semiconductors_upper_and_lower_faces_from_the_field_in_its_middle_eV": [0.06, -0.32], "k_mesh": [4, 4, 1], "largest_force_eV_per_angstrom": 0.109, "relaxation_settled": true, "thickest_mixed_layer_angstrom": 2.1, "contact_atoms": 66, "contact_atoms_over_3.6_angstrom_from_the_semiconductors": 37, "structure_from_the_learned_potential": {"lattice_angstrom": [[8.495, -0.0, 0.0], [-0.0, 8.496, 0.0], [-1.57, 0.362, 43.423]], "species": ["Ga", "Ga", "Ga", "Ga", "Ga", "Ga", "Ga", "Ga", "Ga", "Ga", "Ga", "Hf", "Hf", "Hf", "Hf", "Ga", "Hf", "P", "P", "P", "P", "Hf", "In", "In", "In", "In", "As", "As", "As", "As", "In", "In", "In", "In", "P", "P", "P", "P", "In", "In", "In", "In", "As", "As", "As", "As", "In", "In", "In", "In", "P", "P", "P", "P", "In", "In", "In", "In", "As", "As", "As", "As", "In", "In", "In", "In", "P", "P", "P", "P", "In", "In", "In", "In", "As", "As", "As", "As", "In", "In", "In", "In", "P", "P", "P", "P", "In", "In", "In", "In", "As", "As", "As", "Ga", "Ga", "Hf", "Hf", "Hf", "Hf", "Hf", "Ga", "Ga", "Ga", "Ga", "Ga", "Ga", "Ga", "Ga", "Ga", "Ga", "Ga", "Hf", "Hf", "Hf", "Hf", "Hf", "Ga", "Ga", "Ga", "Ga", "Ga", "Ga", "Ga", "Ga", "Ga", "Ga", "Ga", "Ga", "Ga", "Ga", "Ga", "Hf", "Hf", "Hf", "Hf", "Hf", "Ga", "Ga", "Ga", "Ga", "Ga"], "cartesian_positions_angstrom": [[4.484, 5.738, -17.248], [3.625, 3.19, -17.234], [5.321, 8.296, -17.245], [2.82, 0.667, -17.225], [7.849, 7.437, -17.228], [1.945, 6.574, -17.214], [7.026, 4.896, -17.188], [0.206, 1.534, -17.183], [1.073, 4.043, -17.174], [6.164, 2.331, -17.169], [1.18, 8.312, -15.133], [3.785, 7.353, -15.0], [6.904, 0.482, -14.982], [5.147, 4.089, -14.976], [2.05, 2.424, -14.95], [7.756, 3.288, -14.756], [0.223, 5.81, -14.899], [2.735, 4.914, -14.432], [6.176, 6.517, -14.436], [4.504, 1.394, -14.007], [0.185, 1.74, -13.16], [6.318, 2.287, -12.35], [-0.013, 7.664, -12.244], [4.324, 4.951, -12.199], [0.252, 4.576, -12.12], [4.023, 8.013, -12.004], [6.318, 0.043, -10.663], [6.464, 4.245, -10.52], [2.304, 4.293, -10.514], [1.935, 8.485, -10.496], [6.368, 6.435, -8.913], [6.378, 2.106, -8.89], [2.118, 6.389, -8.945], [2.12, 2.142, -8.992], [8.495, 6.372, -7.501], [8.495, 2.124, -7.501], [4.247, 6.372, -7.501], [4.247, 2.124, -7.501], [0.0, 0.0, -6.048], [8.495, 4.248, -6.048], [4.247, -0.0, -6.048], [4.247, 4.248, -6.048], [6.371, 8.496, -4.501], [6.371, 4.248, -4.501], [2.124, 8.496, -4.501], [2.124, 4.248, -4.501], [6.371, 6.372, -2.952], [6.371, 2.124, -2.952], [2.124, 6.372, -2.952], [2.124, 2.124, -2.952], [8.495, 6.372, -1.5], [8.495, 2.124, -1.5], [4.247, 6.372, -1.5], [4.247, 2.124, -1.5], [0.0, 0.0, -0.047], [8.495, 4.248, -0.047], [4.247, -0.0, -0.047], [4.247, 4.248, -0.047], [6.371, 8.496, 1.5], [6.371, 4.248, 1.5], [2.124, 8.496, 1.5], [2.124, 4.248, 1.5], [6.371, 6.372, 3.048], [6.371, 2.124, 3.048], [2.124, 6.372, 3.048], [2.124, 2.124, 3.048], [8.495, 6.372, 4.501], [8.495, 2.124, 4.501], [4.247, 6.372, 4.501], [4.247, 2.124, 4.501], [0.0, 0.0, 5.954], [8.495, 4.248, 5.954], [4.247, -0.0, 5.954], [4.247, 4.248, 5.954], [6.371, 8.496, 7.501], [6.371, 4.248, 7.501], [2.124, 8.496, 7.501], [2.124, 4.248, 7.501], [6.432, 6.379, 9.017], [6.406, 2.115, 9.027], [2.113, 6.353, 9.088], [2.025, 2.141, 9.04], [4.207, 2.167, 10.407], [4.321, 6.355, 10.505], [8.479, 6.305, 10.569], [-0.029, 2.156, 10.581], [4.237, 0.057, 11.812], [4.948, 4.203, 11.809], [8.228, -0.026, 11.99], [7.969, 4.243, 12.161], [2.11, 7.926, 13.578], [5.468, 0.932, 14.078], [3.657, 4.398, 14.123], [7.123, 6.125, 14.632], [0.362, 2.772, 14.656], [6.139, 3.536, 14.776], [1.295, 5.365, 14.875], [8.014, 0.17, 14.916], [2.985, 1.848, 14.95], [4.54, 6.965, 14.948], [2.084, 7.822, 16.114], [8.013, 4.328, 17.047], [7.062, 1.844, 17.085], [5.526, 5.259, 17.098], [2.058, 3.577, 17.132], [6.313, 7.793, 17.135], [4.589, 2.782, 17.126], [0.144, 6.788, 17.204], [1.061, 1.259, 17.209], [4.017, 0.306, 17.232], [3.06, 5.88, 17.236], [3.772, 4.404, 19.442], [0.351, 2.715, 19.442], [5.464, 1.021, 19.444], [2.058, 7.805, 19.373], [7.158, 6.095, 19.447], [2.907, 1.863, 19.459], [8.001, 0.158, 19.421], [4.617, 6.959, 19.486], [1.216, 5.25, 19.494], [6.312, 3.56, 19.251], [2.058, 3.551, 21.708], [7.15, 1.862, 21.689], [3.745, 0.159, 21.681], [0.36, 6.96, 21.688], [5.462, 5.249, 21.698], [4.618, 2.72, 21.686], [1.202, 0.999, 21.682], [6.312, 7.809, 21.708], [2.905, 6.11, 21.685], [7.993, 4.401, 21.699], [4.611, 6.954, 23.935], [1.209, 5.255, 23.938], [6.306, 3.554, 23.954], [2.912, 1.857, 23.922], [8.01, 0.163, 23.956], [3.762, 4.404, 24.033], [0.36, 2.708, 24.017], [5.46, 1.011, 23.985], [2.062, 7.804, 24.007], [7.157, 6.104, 24.022]]}, "structure_relaxed_in_r2scan": {"lattice_angstrom": [[8.495, 0.0, 0.0], [0.0, 8.496, 0.0], [-1.57, 0.359, 43.479]], "species": ["Ga", "Ga", "Ga", "Ga", "Ga", "Ga", "Ga", "Ga", "Ga", "Ga", "Ga", "Hf", "Hf", "Hf", "Hf", "Ga", "Hf", "P", "P", "P", "P", "Hf", "In", "In", "In", "In", "As", "As", "As", "As", "In", "In", "In", "In", "P", "P", "P", "P", "In", "In", "In", "In", "As", "As", "As", "As", "In", "In", "In", "In", "P", "P", "P", "P", "In", "In", "In", "In", "As", "As", "As", "As", "In", "In", "In", "In", "P", "P", "P", "P", "In", "In", "In", "In", "As", "As", "As", "As", "In", "In", "In", "In", "P", "P", "P", "P", "In", "In", "In", "In", "As", "As", "As", "Ga", "Ga", "Hf", "Hf", "Hf", "Hf", "Hf", "Ga", "Ga", "Ga", "Ga", "Ga", "Ga", "Ga", "Ga", "Ga", "Ga", "Ga", "Hf", "Hf", "Hf", "Hf", "Hf", "Ga", "Ga", "Ga", "Ga", "Ga", "Ga", "Ga", "Ga", "Ga", "Ga", "Ga", "Ga", "Ga", "Ga", "Ga", "Hf", "Hf", "Hf", "Hf", "Hf", "Ga", "Ga", "Ga", "Ga", "Ga"], "cartesian_positions_angstrom": [[4.474, 5.745, -17.284], [3.62, 3.185, -17.249], [5.297, 8.311, -17.272], [2.807, 0.67, -17.228], [7.858, 7.454, -17.24], [1.917, 6.601, -17.239], [7.029, 4.905, -17.247], [0.22, 1.548, -17.159], [1.079, 4.072, -17.226], [6.159, 2.341, -17.176], [1.169, 8.355, -14.986], [3.789, 7.329, -14.959], [6.868, 0.505, -14.985], [5.134, 4.127, -14.972], [2.041, 2.468, -14.948], [7.737, 3.271, -14.803], [0.206, 5.831, -14.884], [2.708, 4.936, -14.494], [6.176, 6.518, -14.487], [4.484, 1.367, -13.998], [0.19, 1.739, -13.163], [6.28, 2.344, -12.409], [0.002, 7.652, -12.279], [4.313, 4.945, -12.205], [0.204, 4.531, -12.17], [4.059, 8.025, -11.966], [6.372, 0.021, -10.66], [6.455, 4.24, -10.49], [2.273, 4.28, -10.546], [1.931, 8.48, -10.495], [6.369, 6.428, -8.93], [6.38, 2.084, -8.91], [2.121, 6.376, -8.965], [2.119, 2.14, -9.008], [8.495, 6.372, -7.501], [8.495, 2.124, -7.501], [4.247, 6.372, -7.501], [4.247, 2.124, -7.501], [0.0, 0.0, -6.048], [8.495, 4.248, -6.048], [4.247, 0.0, -6.048], [4.247, 4.248, -6.048], [6.371, 8.496, -4.501], [6.371, 4.248, -4.501], [2.124, 8.496, -4.501], [2.124, 4.248, -4.501], [6.371, 6.372, -2.952], [6.371, 2.124, -2.952], [2.124, 6.372, -2.952], [2.124, 2.124, -2.952], [8.495, 6.372, -1.5], [8.495, 2.124, -1.5], [4.247, 6.372, -1.5], [4.247, 2.124, -1.5], [0.0, 0.0, -0.047], [8.495, 4.248, -0.047], [4.247, 0.0, -0.047], [4.247, 4.248, -0.047], [6.371, 8.496, 1.5], [6.371, 4.248, 1.5], [2.124, 8.496, 1.5], [2.124, 4.248, 1.5], [6.371, 6.372, 3.048], [6.371, 2.124, 3.048], [2.124, 6.372, 3.048], [2.124, 2.124, 3.048], [8.495, 6.372, 4.501], [8.495, 2.124, 4.501], [4.247, 6.372, 4.501], [4.247, 2.124, 4.501], [0.0, 0.0, 5.954], [8.495, 4.248, 5.954], [4.247, 0.0, 5.954], [4.247, 4.248, 5.954], [6.371, 8.496, 7.501], [6.371, 4.248, 7.501], [2.124, 8.496, 7.501], [2.124, 4.248, 7.501], [6.443, 6.379, 9.028], [6.421, 2.114, 9.038], [2.113, 6.35, 9.103], [2.045, 2.14, 9.058], [4.234, 2.165, 10.412], [4.328, 6.348, 10.496], [8.48, 6.297, 10.587], [-0.02, 2.159, 10.581], [4.307, 0.051, 11.833], [5.003, 4.209, 11.816], [8.194, -0.027, 11.987], [7.987, 4.233, 12.198], [2.1, 7.974, 13.577], [5.428, 0.901, 14.136], [3.669, 4.407, 14.122], [7.145, 6.108, 14.605], [0.34, 2.788, 14.609], [6.104, 3.516, 14.778], [1.348, 5.376, 14.884], [7.999, 0.182, 14.88], [2.96, 1.873, 14.968], [4.53, 6.973, 14.966], [2.051, 7.843, 16.059], [8.014, 4.326, 17.017], [7.051, 1.827, 17.092], [5.515, 5.252, 17.117], [2.05, 3.582, 17.148], [6.314, 7.776, 17.145], [4.568, 2.751, 17.155], [0.19, 6.787, 17.252], [1.077, 1.237, 17.238], [3.969, 0.254, 17.276], [3.024, 5.922, 17.266], [3.764, 4.405, 19.479], [0.329, 2.708, 19.439], [5.452, 1.026, 19.477], [2.058, 7.796, 19.43], [7.156, 6.093, 19.459], [2.893, 1.873, 19.426], [7.986, 0.156, 19.388], [4.625, 6.955, 19.448], [1.206, 5.237, 19.49], [6.299, 3.559, 19.272], [2.059, 3.546, 21.721], [7.155, 1.866, 21.715], [3.742, 0.161, 21.712], [0.368, 6.962, 21.704], [5.458, 5.258, 21.714], [4.61, 2.719, 21.71], [1.2, 0.996, 21.707], [6.305, 7.814, 21.724], [2.914, 6.117, 21.724], [7.992, 4.403, 21.725], [4.6, 6.959, 23.972], [1.212, 5.263, 23.981], [6.299, 3.554, 23.998], [2.9, 1.864, 23.954], [8.0, 0.167, 23.986], [3.758, 4.402, 24.048], [0.35, 2.712, 24.054], [5.449, 1.014, 24.035], [2.051, 7.817, 24.02], [7.153, 6.107, 23.993]]}}], "notes_on_the_results": {"why_null": "Values of interface_energy_J_per_m2 and interface_energy_with_no_reservoir_J_per_m2 that aren't known to be sound are left out.", "notes": ["in cell 1 the two interfaces together are rich in the semiconductor's anions, as the search could choose among a face's endings and add atoms; a real contact with fewer to draw on could have another barrier", "at electron barriers under 0.10 eV the Fermi level is inside r²SCAN's own conduction band, whose electrons may hold the barrier up", "in its cell the two crystals have mixed, so the interface isn't abrupt: the barrier there is that of the mixed layer found, and not of the contact's own crystal and face, and the interface energy includes the heat of that reaction, as far as this thin cell and short search let it go", "the search could add or remove atoms at the chemical potentials given, as if from a reservoir", "along (001) this ordered alloy is a stack of pure planes, and the search tried only three of each face's four endings, so which parent compound's layer meets the contact, and a surplus of up to a plane, may come from that limit or from only a slight preference"]}, "run_times": ["structure search with the learned potential PET-MAD, 2 runs (130 to 141 atoms): 494 to 519 s each on 16 vCPUs (Intel Xeon).", "r²SCAN relaxation of a contact's cell in our DFT code (141 atoms): 161 s on 16 vCPUs (AMD EPYC).", "r²SCAN single point of a contact's cell in our DFT code (141 atoms): 103 s on 32 vCPUs (AMD EPYC).", "r²SCAN single point of the bulk semiconductor in our DFT code (4 atoms): 8 s on 16 vCPUs (Intel Xeon).", "r²SCAN single points of the bulk references in our DFT code, 6 runs (1 to 4 atoms): 6 to 14 s each on 8 vCPUs (AMD EPYC, Intel Xeon).", "r²SCAN single points of the bulk references in our DFT code (2 atoms): 6 s on 16 vCPUs (AMD EPYC)."]}